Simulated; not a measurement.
{"formula": "Sr2GeS8O28", "space_group": "P2_1/c", "property": "elastic stiffness", "method": {"name": "r²SCAN, from the stresses under strains of about 1% with the atoms relaxed, at 0 K", "program": "dft", "known_error": "In our tests of r²SCAN on semiconductors and insulators without moments, the bulk modulus was typically 6% from the measured one (167 crystals), and the shear modulus 4%, mostly too high (57)."}, "notes": ["The constants are the independent ones, in Voigt's notation, with x along a and y in the plane of a and b.", "The first three moduli are a polycrystal's, as Hill's means of Reuss's and Voigt's bounds, and they give the sound speeds and the Debye temperature. The hydrostatic bulk modulus is a single crystal's, in the limit of zero pressure. The minimum conductivity is Cahill's estimate of what vibrations alone would carry in the same solid fully disordered, at high temperature, and isn't the crystal's.", "An elastically stable crystal can still have unstable vibrations.", "The remaining notes are on the crystal's structure and ground state.", "The gap in r²SCAN is typically 20 to 30% too narrow, by our tests."], "values": {"bulk_modulus_GPa": 24.0, "shear_modulus_GPa": 15.5, "young_modulus_GPa": 38.2, "poisson_ratio": 0.23, "elastically_stable": true, "elastic_constants_GPa": {"C11": 42.5, "C12": 13.7, "C13": 11.6, "C22": 46.3, "C23": 17.2, "C33": 46.5, "C44": 18.6, "C55": 15.3, "C66": 13.3, "C15": -4.1, "C25": -3.4, "C35": -3.4, "C46": -0.3}, "density_g_per_cm3": 2.82, "hydrostatic_bulk_modulus_GPa": 23.4, "bulk_modulus_bounds_GPa": [23.4, 24.5], "shear_modulus_bounds_GPa": [15.3, 15.6], "universal_anisotropy_index": 0.16, "bulk_over_shear_modulus": 1.55, "young_moduli_along_x_y_z_GPa": [36.9, 37.6, 38.8], "linear_compressibilities_along_x_y_z_per_TPa": [16.9, 12.4, 13.5], "longitudinal_sound_speed_km_per_s": 3.98, "transverse_sound_speed_km_per_s": 2.34, "mean_sound_speed_km_per_s": 2.59, "debye_temperature_K": 318, "minimum_lattice_thermal_conductivity_W_per_m_K": 0.81}, "structure": {"cell": {"a": 7.005, "b": 13.101, "c": 13.39, "beta": 114.04}, "sites": [["Sr", "4e", 0.3555, 0.1359, 0.6589], ["Ge", "2a", 0, 0, 0], ["S", "4e", 0.1246, 0.7201, 0.5883], ["S", "4e", 0.1853, 0.5284, 0.895], ["S", "4e", 0.2654, 0.0833, 0.2291], ["S", "4e", 0.2801, 0.1505, 0.9397], ["O", "4e", 0.0354, 0.6972, 0.0147], ["O", "4e", 0.0368, 0.0431, 0.6578], ["O", "4e", 0.0439, 0.1865, 0.8614], ["O", "4e", 0.081, 0.0223, 0.1492], ["O", "4e", 0.1419, 0.6258, 0.5276], ["O", "4e", 0.2188, 0.0826, 0.3336], ["O", "4e", 0.2489, 0.1885, 0.1977], ["O", "4e", 0.2457, 0.0604, 0.0013], ["O", "4e", 0.2661, 0.0063, 0.5062], ["O", "4e", 0.3079, 0.6037, 0.8695], ["O", "4e", 0.311, 0.7364, 0.6838], ["O", "4e", 0.3631, 0.1196, 0.8637], ["O", "4e", 0.3821, 0.2313, 0.0139], ["O", "4e", 0.4583, 0.0323, 0.2492]], "relaxed_in": "r²SCAN", "starting_structure": "a calculated one from the Materials Project"}, "ground_state": {"method": "r²SCAN", "program": "dft", "energy_above_hull_meV_per_atom": 0, "magnetic_order": "none"}, "run_times": {"this_property": ["r²SCAN relaxation in a fixed cell for the elastic constants, 9 runs (78 atoms, 20 k-points): from 43 s (2 steps) to 2.4 min (9 steps) on 16 vCPUs (AMD EPYC), summing to 15 min."]}}